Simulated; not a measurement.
{"material": "amorphous SiO₂/largely crystalline HfO₂ with an oxide layer of 50% Hg and 50% Sc", "family": "dipole layers between amorphous silica and largely crystalline hafnia", "design": {"dopant": "Sc", "codopant": "Hg", "share": 50}, "added_cations_1e14_per_cm2": {"Hg": 3.63, "Sc": 3.63}, "method": "Learned potentials made this structure. NEP89 quenched the two films, and PET-MAD relaxed them, and then, with every mass set to 25 u, melted the middle of the stack at 5000 K, held it at 3200 K for 4.5 ps, cooled it to 1400 K in 9 ps and then to 100 K, and relaxed it. r²SCAN at 500 eV (PAW, Γ point, dipole correction) then relaxed it for up to 12 steps, towards 0.12 eV/Å. Atoms tagged 0 stayed where the potentials put them, and those tagged 2 moved as one body. The undoped stacks' and crystalline oxides' values were calculated beforehand in the DFT code, with the same PAW files. A threshold shift is the vacuum step of a blank, which is the same stack with a layer of HfO₂, less this stack's.", "check_against_measurements": "This method missed its check: for six elements, differences between mean shifts were 0.32 V off, where 0.25 was allowed and predicting no change gives 0.44. That supports a large change's direction, and not its size. The other quantities are unchecked. No measured shift was compared for Hg. Measured with Sc alone, in other stacks: −0.05 V for a whole film of its oxide, with fixed charge taken out (Adachi et al., ECS Transactions 11(4), 157, 2007).", "limits": "There is no silicon channel, gate metal or fixed charge, and the layer was put at the interface by hand. The potentials have no explicit long-range electrostatics. PET-MAD's energies favour large dipoles more than r²SCAN's do, so it probably exaggerates differences between layers. The slab's free faces can set its gap. The melt's height is fixed by an assumed volume for each oxide, which the added thickness mostly repeats.", "note": "This is one small glass. Its step scatters from glass to glass by 0.6 to 1.2 V, depending on the layer, so only the mean of many is a prediction. A state's shares are as the DFT code divides it among the atoms, and another division would give other shares.", "zero_of_the_shifts": "The blank only adds HfO₂ to HfO₂, which should shift nothing, yet its vacuum step lies 0.26 ± 0.05 V from that of the stack with no layer, for an unknown cause. So the zero of these shifts is unsure by about that much, and those from the blank were mostly more negative than the measured ones.", "r2SCAN": {"vacuum_step_hafnia_less_silica_eV": -0.951, "slab_gap_eV": 1.762, "highest_filled_state_shares": {"O": 0.95, "Si": 0.0, "Hf": 0.05, "Hg": 0.0, "Sc": 0.0}, "lowest_empty_state_shares": {"O": 0.47, "Si": 0.02, "Hf": 0.02, "Hg": 0.46, "Sc": 0.02}, "threshold_shift_V": -0.726, "largest_force_left_eV_per_angstrom": 0.637, "dopants": {"Hg": {"effective_coordination_number": 2.53, "oxygen_bond_angstrom": 2.122, "share_of_its_oxygens_on_Si": 0.56, "share_of_its_oxygens_on_Hf": 0.44}, "Sc": {"effective_coordination_number": 4.38, "oxygen_bond_angstrom": 2.039, "share_of_its_oxygens_on_Si": 0.44, "share_of_its_oxygens_on_Hf": 0.67}}, "Si_O_Si_bridges": 42, "oxygens_on_one_Si": 12, "O_O_bonds": 0}, "structure_from_the_learned_potentials": {"cell_angstrom": [10.5, 10.5, 29.0], "elements": "O O O O Si O O Si Si Si O O Si O O O O Si Si O O O O O Si Si O Si O O O O O Si Si Si O Si Si Si Si O O O O O O Si O O O O O O O O O O Si Si Si O O Si O O Si O O O Si O O O Hf O O Hf O O O Hf O O Hf O Hf Hf O O O O Hf Hf Hf O O O Hf Hf O O O O O O O Hf Hf Hf Hf O O Hf Hf O O O O Hf O O Hf Hf O Hf O Hf O O O Hf O O O O O O Hf O O O O O O O Hg O O Sc O Hg Sc O Hg Hg O O Sc Sc O O", "tags": "010010111110011101101110100110101000000001110010011010100001000001101110212112121222212221121112211222222211111112221111121121121212121222221211111111111111111111", "positions_angstrom": [[6.782, 2.084, 7.508], [6.599, 7.61, 10.021], [2.41, 1.189, 8.305], [6.141, 0.869, 5.268], [0.587, 6.232, 12.29], [6.708, 7.78, 6.536], [6.152, 6.03, 12.1], [1.001, 1.197, 12.442], [9.843, 4.994, 9.754], [5.463, 6.949, 10.966], [1.514, 5.376, 13.269], [4.824, 8.987, 5.389], [7.979, 6.825, 6.955], [5.256, 2.395, 12.053], [4.529, 6.07, 10.016], [0.433, 5.463, 10.855], [10.348, 5.186, 8.19], [2.475, 0.44, 9.757], [8.203, 7.405, 9.845], [9.706, 1.882, 7.91], [9.424, 3.476, 10.086], [3.498, 2.979, 15.414], [8.509, 5.835, 10.108], [5.014, 4.557, 7.705], [6.568, 2.489, 13.041], [10.426, 5.354, 6.574], [1.465, 5.712, 6.123], [9.19, 2.316, 11.179], [2.178, 9.397, 9.328], [2.702, 5.34, 8.4], [7.814, 2.418, 11.995], [10.083, 3.88, 6.018], [5.924, 6.47, 20.158], [9.359, 0.531, 8.745], [7.016, 2.098, 5.895], [4.957, 0.007, 5.996], [5.346, 5.989, 5.446], [6.513, 0.741, 8.365], [1.21, 9.049, 8.028], [5.143, 7.518, 6.056], [9.977, 2.309, 6.364], [9.327, 8.879, 15.015], [0.409, 10.308, 12.999], [9.717, 6.684, 13.144], [9.336, 6.486, 6.079], [7.905, 10.429, 8.384], [3.884, 0.809, 10.43], [2.366, 6.455, 7.273], [0.948, 1.643, 6.029], [4.653, 8.219, 11.604], [6.159, 1.4, 9.795], [7.331, 5.355, 7.144], [3.186, 8.504, 17.237], [8.602, 1.874, 5.555], [4.224, 3.454, 9.842], [1.222, 7.476, 7.819], [6.362, 3.542, 5.495], [3.753, 7.246, 6.919], [2.174, 0.802, 6.709], [6.234, 5.554, 13.659], [5.979, 4.816, 6.425], [10.334, 9.829, 8.304], [5.356, 10.391, 7.594], [4.13, 4.898, 9.021], [1.809, 9.721, 6.681], [1.086, 7.747, 11.911], [4.865, 2.099, 10.518], [3.577, 0.885, 5.889], [9.282, 0.934, 10.308], [4.794, 5.719, 14.358], [2.217, 2.054, 15.092], [8.545, 7.534, 8.274], [7.654, 5.585, 21.905], [7.323, 6.408, 14.481], [2.402, 6.704, 22.202], [1.86, 9.559, 19.614], [7.711, 9.824, 17.191], [9.404, 1.452, 22.203], [0.263, 2.469, 18.156], [7.652, 8.111, 21.713], [8.237, 4.315, 17.792], [4.152, 4.12, 23.302], [4.144, 2.864, 21.719], [5.903, 8.076, 23.665], [2.402, 1.455, 22.203], [0.699, 6.882, 15.738], [5.904, 6.702, 22.197], [4.152, 9.369, 23.3], [2.405, 5.27, 23.732], [1.462, 0.96, 10.889], [3.051, 4.04, 19.139], [0.649, 8.11, 21.716], [7.363, 0.039, 19.008], [1.015, 3.519, 19.562], [4.54, 5.65, 19.157], [5.906, 5.268, 23.726], [0.651, 2.861, 21.721], [9.129, 10.197, 19.813], [4.152, 2.323, 19.529], [5.904, 1.453, 22.202], [9.403, 2.825, 23.674], [2.4, 8.077, 23.671], [5.903, 0.017, 23.728], [2.404, 0.019, 23.73], [4.152, 0.338, 21.91], [7.652, 2.861, 21.718], [4.132, 0.773, 18.383], [9.406, 5.911, 18.555], [7.571, 3.339, 19.47], [9.174, 6.728, 15.215], [1.899, 6.98, 17.528], [9.678, 4.793, 15.66], [8.93, 1.38, 15.667], [0.652, 9.366, 23.3], [7.653, 9.365, 23.299], [9.404, 0.015, 23.73], [5.876, 9.016, 18.794], [2.276, 1.876, 20.177], [2.894, 6.818, 19.375], [9.52, 2.945, 16.694], [9.433, 4.223, 19.967], [7.654, 0.336, 21.912], [6.45, 7.984, 17.171], [7.69, 10.412, 15.134], [9.402, 8.074, 23.668], [0.086, 8.861, 19.814], [6.07, 9.036, 15.506], [7.654, 4.119, 23.298], [6.112, 1.475, 20.099], [9.402, 5.268, 23.728], [8.225, 7.007, 17.119], [0.654, 4.117, 23.305], [5.628, 3.829, 19.073], [5.902, 2.828, 23.67], [0.741, 5.244, 18.325], [0.654, 0.334, 21.91], [0.655, 5.583, 21.912], [2.402, 2.828, 23.675], [9.405, 6.702, 22.198], [4.144, 8.113, 21.716], [5.262, 6.225, 17.35], [4.152, 5.587, 21.911], [2.138, 1.738, 13.463], [8.043, 1.833, 18.326], [6.605, 3.955, 13.752], [6.537, 1.332, 14.165], [3.836, 9.318, 15.214], [2.179, 0.599, 15.872], [0.878, 2.917, 15.506], [9.696, 8.779, 12.568], [0.151, 7.833, 18.121], [6.205, 9.27, 12.389], [4.428, 4.703, 15.932], [7.948, 9.799, 13.154], [2.645, 8.424, 13.152], [0.508, 9.938, 15.613], [10.354, 2.336, 12.3], [9.435, 7.038, 20.161], [3.687, 9.437, 18.939], [1.23, 4.958, 15.156], [8.992, 8.414, 10.777], [2.744, 5.473, 16.44]]}, "structure_after_r2SCAN": {"cell_angstrom": [10.5, 10.5, 29.0], "elements": "O O O O Si O O Si Si Si O O Si O O O O Si Si O O O O O Si Si O Si O O O O O Si Si Si O Si Si Si Si O O O O O O Si O O O O O O O O O O Si Si Si O O Si O O Si O O O Si O O O Hf O O Hf O O O Hf O O Hf O Hf Hf O O O O Hf Hf Hf O O O Hf Hf O O O O O O O Hf Hf Hf Hf O O Hf Hf O O O O Hf O O Hf Hf O Hf O Hf O O O Hf O O O O O O Hf O O O O O O O Hg O O Sc O Hg Sc O Hg Hg O O Sc Sc O O", "tags": "010010111110011101101110100110101000000001110010011010100001000001101110212112121222212221121112211222222211111112221111121121121212121222221211111111111111111111", "positions_angstrom": [[6.782, 2.084, 7.508], [6.765, 7.685, 10.117], [2.41, 1.189, 8.305], [6.141, 0.869, 5.268], [0.828, 6.115, 12.217], [6.708, 7.78, 6.536], [6.269, 5.763, 11.873], [1.071, 1.155, 12.326], [9.96, 5.014, 9.757], [5.601, 6.888, 10.901], [1.667, 5.04, 13.076], [4.824, 8.987, 5.389], [7.979, 6.825, 6.955], [5.283, 2.393, 12.054], [4.625, 6.137, 9.896], [0.641, 5.592, 10.699], [10.348, 5.186, 8.19], [2.477, 0.434, 9.731], [8.355, 7.395, 9.851], [9.706, 1.882, 7.91], [9.628, 3.506, 10.187], [3.754, 2.822, 15.146], [8.612, 5.823, 10.138], [5.014, 4.557, 7.705], [6.585, 2.523, 13.02], [10.426, 5.354, 6.574], [1.465, 5.712, 6.123], [9.228, 2.337, 11.21], [2.189, 9.385, 9.326], [2.702, 5.34, 8.4], [7.855, 2.647, 12.013], [10.083, 3.88, 6.018], [6.215, 6.203, 19.649], [9.359, 0.531, 8.745], [7.016, 2.098, 5.895], [4.957, 0.007, 5.996], [5.346, 5.989, 5.446], [6.513, 0.741, 8.365], [1.21, 9.049, 8.028], [5.143, 7.518, 6.056], [9.977, 2.309, 6.364], [9.512, 8.73, 14.719], [0.643, 10.235, 12.908], [9.892, 6.543, 12.921], [9.336, 6.486, 6.079], [7.905, 10.429, 8.384], [3.85, 0.819, 10.473], [2.366, 6.455, 7.273], [0.948, 1.643, 6.029], [4.803, 8.03, 11.758], [6.134, 1.394, 9.796], [7.331, 5.355, 7.144], [3.568, 8.213, 16.862], [8.602, 1.874, 5.555], [4.227, 3.481, 9.881], [1.222, 7.476, 7.819], [6.362, 3.542, 5.495], [3.753, 7.246, 6.919], [2.174, 0.802, 6.709], [6.329, 5.589, 13.476], [5.979, 4.816, 6.425], [10.334, 9.829, 8.304], [5.356, 10.391, 7.594], [4.13, 4.898, 9.021], [1.809, 9.721, 6.681], [1.547, 7.594, 12.244], [4.849, 2.098, 10.523], [3.577, 0.885, 5.889], [9.199, 0.982, 10.303], [4.852, 5.956, 14.112], [2.45, 1.948, 14.813], [8.545, 7.534, 8.274], [7.901, 5.384, 21.393], [7.448, 6.438, 14.226], [2.649, 6.503, 21.689], [2.12, 9.34, 19.142], [7.854, 9.634, 16.779], [9.651, 1.251, 21.69], [0.444, 2.216, 17.811], [7.899, 7.91, 21.2], [8.355, 4.128, 17.38], [4.399, 3.919, 22.789], [4.391, 2.662, 21.206], [6.15, 7.875, 23.152], [2.649, 1.254, 21.691], [0.949, 6.733, 15.33], [6.151, 6.501, 21.684], [4.399, 9.168, 22.787], [2.652, 5.069, 23.219], [1.377, 1.016, 10.739], [3.262, 3.793, 18.604], [0.896, 7.909, 21.203], [7.594, -0.159, 18.625], [1.255, 3.328, 19.127], [4.753, 5.396, 18.783], [6.153, 5.067, 23.213], [0.898, 2.66, 21.208], [9.404, 10.076, 19.335], [4.355, 2.061, 19.002], [6.151, 1.252, 21.689], [9.65, 2.624, 23.161], [2.647, 7.876, 23.159], [6.15, -0.184, 23.216], [2.651, -0.182, 23.217], [4.399, 0.137, 21.397], [7.899, 2.659, 21.205], [4.382, 0.441, 17.894], [9.604, 5.677, 18.129], [7.733, 3.153, 19.038], [9.386, 6.609, 14.954], [2.159, 6.832, 17.184], [9.837, 4.659, 15.403], [9.237, 1.182, 15.308], [0.9, 9.165, 22.788], [7.9, 9.164, 22.786], [9.651, -0.186, 23.217], [6.141, 8.776, 18.434], [2.515, 1.651, 19.665], [3.102, 6.592, 19.041], [9.683, 2.738, 16.413], [9.649, 4.052, 19.491], [7.9, 0.135, 21.399], [6.574, 7.785, 16.78], [7.91, 10.341, 14.846], [9.649, 7.873, 23.155], [0.322, 8.699, 19.353], [6.071, 8.945, 15.117], [7.902, 3.918, 22.786], [6.33, 1.279, 19.592], [9.649, 5.067, 23.215], [8.382, 6.855, 16.788], [0.9, 3.916, 22.792], [5.795, 3.585, 18.537], [6.149, 2.627, 23.157], [0.958, 5.046, 17.824], [0.9, 0.133, 21.398], [0.902, 5.382, 21.399], [2.649, 2.626, 23.162], [9.652, 6.501, 21.686], [4.391, 7.912, 21.203], [5.485, 5.97, 16.958], [4.399, 5.386, 21.398], [2.308, 1.721, 13.2], [8.252, 1.651, 17.881], [6.416, 3.971, 13.862], [6.68, 1.338, 14.106], [4.29, 9.956, 15.416], [2.499, 0.448, 15.541], [1.103, 2.717, 15.304], [9.965, 8.714, 12.495], [0.411, 7.739, 17.615], [6.374, 9.222, 12.316], [4.688, 4.542, 15.595], [8.184, 9.842, 12.87], [3.274, 7.203, 13.419], [0.738, 9.762, 15.378], [10.349, 2.218, 12.366], [9.703, 6.881, 19.654], [3.96, 9.095, 18.672], [1.365, 4.742, 14.995], [9.276, 8.364, 10.7], [3.011, 5.334, 16.045]]}, "run_times": ["melt and quench of 2 cells with the learned potential PET-MAD, 64 runs (162 atoms): 2,800 to 8,957 s each on 4 vCPUs (AMD EPYC, Intel Xeon).", "r²SCAN relaxation, 122 runs (162 atoms): 133 to 1,452 s each on 16 vCPUs (AMD EPYC, Intel Xeon).", "HSE06 single point, 2 runs (162 atoms): 422 to 810 s each on 16 vCPUs (AMD EPYC, Intel Xeon)."]}